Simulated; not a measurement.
{"formula": "WMoCr2", "space_group": "Fm-3m", "property": "orbital make-up of the electronic states", "method": {"name": "r²SCAN, with Löwdin's projections of the states", "program": "our DFT code", "known_error": "In our tests on 61 crystals, our DFT code and VASP agreed within 0.05 eV on a centre and 1 point on a share nine times in ten, but another choice of orbitals often changes a share by 10 to 60% of itself, and typically moves a centre by 0.1 eV, or by 0.3 for an early metal's d and 0.7 for a metal's p."}, "notes": ["Our DFT code projects the states on free atoms' orbitals, made orthogonal by Löwdin's method, and our own script averages over energy, so counts and shares are approximate.", "A shell's centre is the mean energy of the middle 80% of its filled states, over all its element's atoms, and its marks are the means around their 10% and 90% points. Its count includes its share of the bonds, so a formally empty shell has one too.", "Energies are from the Fermi level, and states are counted down to −17 eV. A shell may have gaps between its marks, so its centre is a mean and needn't be a level. Weight in a distant band can pull a mark far out, and the centre too.", "Densities of states are of both spins, and are converged to about 5%, except beside narrow peaks and in dips. Those at the Fermi level are averaged over about 0.1 eV, so beside a steep edge they take in its tail.", "The rest of the states lies in shells that aren't named, such as most elements' outer s, or in no orbital, as between the atoms. Most metals' empty p shells aren't projected on, so their neighbours' counts and shares take in part of that weight.", "These states are calculated without spin–orbit coupling, which would split W 5d.", "The remaining notes are on the crystal's structure and ground state.", "r²SCAN puts the magnetic metals Cr, Fe and Co too low in energy beside many of their compounds, so one that has been made can seem unstable, most of all where that element is among its competing phases."], "caution": "The crystal's structure or ground state is in some doubt; see the notes after the results.", "structure": {"cell": {"a": 6.02}, "sites": [["W", "4a", 0, 0, 0], ["Mo", "4b", 0.5, 0.5, 0.5], ["Cr", "8c", 0.25, 0.25, 0.25]], "relaxed_in": "r²SCAN", "starting_structure": "a calculated one from the Alexandria database"}, "values": {"filled_shells": {"W 5d": {"electrons_per_atom": 4.8, "centre_eV": -3.03, "lower_mark_eV": -4.7, "upper_mark_eV": -1.3}, "Mo 4d": {"electrons_per_atom": 5.2, "centre_eV": -3.06, "lower_mark_eV": -4.9, "upper_mark_eV": -1.3}, "Cr 3d": {"electrons_per_atom": 5.2, "centre_eV": -2.31, "lower_mark_eV": -4.3, "upper_mark_eV": -0.8}}, "states_at_the_fermi_level_per_eV_per_atom": 0.48, "mean_states_per_eV_per_atom_in_ranges_from_the_fermi_level": {"−1.5 to 0 eV": 0.82, "−0.3 to 0 eV": 0.41, "0 to 0.3 eV": 0.49, "0 to 1.5 eV": 1.2}, "shares_at_the_fermi_level_percent": {"Cr 3d": 60, "Mo 4d": 16, "W 5d": 12, "the rest": 12}, "states_at_the_fermi_level_per_eV_per_atom_of_its_element": {"W 5d": 0.24, "Mo 4d": 0.31, "Cr 3d": 0.57}}, "ground_state": {"method": "r²SCAN", "program": "our DFT code", "energy_above_hull_meV_per_atom": 169, "magnetic_order": "ferrimagnetic", "kind_of_order_is_decided_in_this_method": false}, "notes_on_the_results": {"notes": ["Within 1.5 eV of the Fermi level the density of states, per eV and atom and averaged over about 0.1 eV, is highest (2.29) at +1.40 eV. Within 1.5 eV of the Fermi level it is lowest (0.37) at −0.30 eV.", "The remaining notes are on the crystal's structure and ground state.", "DFT often gives a metal weak moments that the real one lacks, so this one's may not be real."]}, "run_times": {"this_property": ["Our DFT code, r²SCAN single point with density of states (4 atoms, 10×10×10 k-mesh, 19×19×19 k-mesh for the density of states, spin-polarised): 23 s on 4 vCPUs (AMD EPYC)."]}}